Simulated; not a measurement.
{"series": "HCl splitting across the bonds of borophosphosilicate glass with three B and two P to 14 Si", "what_changes": "the bond", "about": "These values are gathered from the members' own records, and the series may have further members that aren't given here. A pair of members is compared in the methods that have both. The methods disagree on it if two put it in opposite orders, each by more than any stated margin, and it's otherwise too close to tell if one is within that margin. Signs are counted likewise. A percentage is null where the mean size is within the margin. Agreement between methods doesn't show that they're right.", "quantities": [{"quantity": "the lowest top over the free gas, in eV", "methods_and_checks": ["Plane-wave PAW DFT in VASP 6.6.1, at Γ, in periodic amorphous cells with no surface, which a learned potential quenched or annealed and DFT relaxed. The learned potential PET-MAD searched the bonds, and r²SCAN+rVV10 repeated a few. The other methods are single points at its structures. A molecule H–Y splits across a bond M–X, to give M–Y and X–H. It reacts, with no second one to help it, and energies have no zero-point term. A top is a path's highest saddle, and its barrier counts from the lowest minimum found before it, inside the film. A lowest value is among the few bonds that DFT repeated, and a typical one is a mean over about three near the potential's median. Energies over the free gas include the strain of making room in a cell of fixed volume, which a surface would spare, and which can outweigh the bonds' own energies in a dense film or for a large molecule. At a metal, Y usually ends among several cations, of which M is only one and needn't be the nearest, so a film's different bonds can give much the same products. In a silicate X may have no second Si, so that the reaction there cuts no bridge between two Si. These reactions missed our thin check against measurements: the lowest energies of reaction were about 1.1 eV (530%) too low, the measured ones lay between our lowest and typical ones, and one of three orders was wrong. In small molecules all four functionals put such tops about 0.2 eV (15%) under CCSD(T)'s, so their agreement doesn't bound the error. A typical value is also unsure by about 0.2 eV (11 to 27%), from the choice of bonds. In films with a metal, a harder search moved values by up to 0.4 eV (about half their size), and a large molecule's typical ones by far more."], "members": [{"member": "B–O", "note": "M and X stay bonded.", "r²SCAN+rVV10": 0.7, "r²SCAN": 0.98, "rev-vdW-DF2": 0.77, "PBE0-D3(BJ)": 0.78}, {"member": "P=O", "note": "Of the 7 bonds studied, the molecule splits at another bond first at 1. M and X stay bonded.", "r²SCAN+rVV10": 0.48, "r²SCAN": 0.79, "rev-vdW-DF2": 0.58, "PBE0-D3(BJ)": 0.61}, {"member": "P–O", "note": "Of the 6 bonds studied, the molecule splits at another bond first at 1.", "r²SCAN+rVV10": 0.89, "r²SCAN": 1.19, "rev-vdW-DF2": 0.87, "PBE0-D3(BJ)": 0.99}, {"member": "Si–O", "note": "The path's stretches weren't all joined by saddles' own descents, so it may have a further hump.", "r²SCAN+rVV10": 0.74, "r²SCAN": 1.03, "rev-vdW-DF2": 0.71, "PBE0-D3(BJ)": 0.82}], "agreement": {"margin": 0.1, "all methods": {"on_each_member's_sign": {"agree": 4, "disagree": 0}, "on_each_pair's_order": {"agree": 4, "disagree": 0, "too_close_to_tell": 2}}, "r²SCAN against r²SCAN+rVV10": {"on_each_member's_sign": {"agree": 4, "disagree": 0}, "on_each_pair's_order": {"agree": 5, "disagree": 0, "too_close_to_tell": 1}, "mean_difference": 0.295, "mean_absolute_difference_as_percent_of_the_mean_size": 42.0, "mean_absolute_difference_in_changes_between_members_as_percent_of_their_mean_size": 7.9}, "rev-vdW-DF2 against r²SCAN+rVV10": {"on_each_member's_sign": {"agree": 4, "disagree": 0}, "on_each_pair's_order": {"agree": 4, "disagree": 0, "too_close_to_tell": 2}, "mean_difference": 0.03, "mean_absolute_difference_as_percent_of_the_mean_size": 7.8, "mean_absolute_difference_in_changes_between_members_as_percent_of_their_mean_size": 37.8}, "PBE0-D3(BJ) against r²SCAN+rVV10": {"on_each_member's_sign": {"agree": 4, "disagree": 0}, "on_each_pair's_order": {"agree": 5, "disagree": 0, "too_close_to_tell": 1}, "mean_difference": 0.0975, "mean_absolute_difference_as_percent_of_the_mean_size": 13.9, "mean_absolute_difference_in_changes_between_members_as_percent_of_their_mean_size": 13.4}}}, {"quantity": "the barrier at the bond with the lowest top, in eV", "methods_and_checks": ["Plane-wave PAW DFT in VASP 6.6.1, at Γ, in periodic amorphous cells with no surface, which a learned potential quenched or annealed and DFT relaxed. The learned potential PET-MAD searched the bonds, and r²SCAN+rVV10 repeated a few. The other methods are single points at its structures. A molecule H–Y splits across a bond M–X, to give M–Y and X–H. It reacts, with no second one to help it, and energies have no zero-point term. A top is a path's highest saddle, and its barrier counts from the lowest minimum found before it, inside the film. A lowest value is among the few bonds that DFT repeated, and a typical one is a mean over about three near the potential's median. Energies over the free gas include the strain of making room in a cell of fixed volume, which a surface would spare, and which can outweigh the bonds' own energies in a dense film or for a large molecule. At a metal, Y usually ends among several cations, of which M is only one and needn't be the nearest, so a film's different bonds can give much the same products. In a silicate X may have no second Si, so that the reaction there cuts no bridge between two Si. These reactions missed our thin check against measurements: the lowest energies of reaction were about 1.1 eV (530%) too low, the measured ones lay between our lowest and typical ones, and one of three orders was wrong. In small molecules all four functionals put such tops about 0.2 eV (15%) under CCSD(T)'s, so their agreement doesn't bound the error. A typical value is also unsure by about 0.2 eV (11 to 27%), from the choice of bonds. In films with a metal, a harder search moved values by up to 0.4 eV (about half their size), and a large molecule's typical ones by far more."], "members": [{"member": "B–O", "note": "M and X stay bonded.", "r²SCAN+rVV10": 0.95, "r²SCAN": 0.95, "rev-vdW-DF2": 0.93, "PBE0-D3(BJ)": 0.98}, {"member": "P=O", "note": "Of the 7 bonds studied, the molecule splits at another bond first at 1. M and X stay bonded.", "r²SCAN+rVV10": 0.99, "r²SCAN": 1.03, "rev-vdW-DF2": 1.02, "PBE0-D3(BJ)": 1.09}, {"member": "P–O", "note": "Of the 6 bonds studied, the molecule splits at another bond first at 1.", "r²SCAN+rVV10": 1.41, "r²SCAN": 1.43, "rev-vdW-DF2": 1.3, "PBE0-D3(BJ)": 1.47}, {"member": "Si–O", "note": "The path's stretches weren't all joined by saddles' own descents, so it may have a further hump.", "r²SCAN+rVV10": 1.33, "r²SCAN": 1.36, "rev-vdW-DF2": 1.21, "PBE0-D3(BJ)": 1.37}], "agreement": {"margin": 0.1, "all methods": {"on_each_member's_sign": {"agree": 4, "disagree": 0}, "on_each_pair's_order": {"agree": 4, "disagree": 0, "too_close_to_tell": 2}}, "r²SCAN against r²SCAN+rVV10": {"on_each_member's_sign": {"agree": 4, "disagree": 0}, "on_each_pair's_order": {"agree": 4, "disagree": 0, "too_close_to_tell": 2}, "mean_difference": 0.0225, "mean_absolute_difference_as_percent_of_the_mean_size": 1.9, "mean_absolute_difference_in_changes_between_members_as_percent_of_their_mean_size": 7.6}, "rev-vdW-DF2 against r²SCAN+rVV10": {"on_each_member's_sign": {"agree": 4, "disagree": 0}, "on_each_pair's_order": {"agree": 4, "disagree": 0, "too_close_to_tell": 2}, "mean_difference": -0.055, "mean_absolute_difference_as_percent_of_the_mean_size": 6.0, "mean_absolute_difference_in_changes_between_members_as_percent_of_their_mean_size": 31.4}, "PBE0-D3(BJ) against r²SCAN+rVV10": {"on_each_member's_sign": {"agree": 4, "disagree": 0}, "on_each_pair's_order": {"agree": 4, "disagree": 0, "too_close_to_tell": 2}, "mean_difference": 0.0575, "mean_absolute_difference_as_percent_of_the_mean_size": 4.9, "mean_absolute_difference_in_changes_between_members_as_percent_of_their_mean_size": 13.4}}}, {"quantity": "the lowest energy of reaction, in eV", "methods_and_checks": ["Plane-wave PAW DFT in VASP 6.6.1, at Γ, in periodic amorphous cells with no surface, which a learned potential quenched or annealed and DFT relaxed. The learned potential PET-MAD searched the bonds, and r²SCAN+rVV10 repeated a few. The other methods are single points at its structures. A molecule H–Y splits across a bond M–X, to give M–Y and X–H. It reacts, with no second one to help it, and energies have no zero-point term. A top is a path's highest saddle, and its barrier counts from the lowest minimum found before it, inside the film. A lowest value is among the few bonds that DFT repeated, and a typical one is a mean over about three near the potential's median. Energies over the free gas include the strain of making room in a cell of fixed volume, which a surface would spare, and which can outweigh the bonds' own energies in a dense film or for a large molecule. At a metal, Y usually ends among several cations, of which M is only one and needn't be the nearest, so a film's different bonds can give much the same products. In a silicate X may have no second Si, so that the reaction there cuts no bridge between two Si. These reactions missed our thin check against measurements: the lowest energies of reaction were about 1.1 eV (530%) too low, the measured ones lay between our lowest and typical ones, and one of three orders was wrong. In small molecules all four functionals put such tops about 0.2 eV (15%) under CCSD(T)'s, so their agreement doesn't bound the error. A typical value is also unsure by about 0.2 eV (11 to 27%), from the choice of bonds. In films with a metal, a harder search moved values by up to 0.4 eV (about half their size), and a large molecule's typical ones by far more."], "members": [{"member": "B–O", "note": "M and X stay bonded.", "r²SCAN+rVV10": -0.51, "r²SCAN": -0.21, "rev-vdW-DF2": -0.42, "PBE0-D3(BJ)": -0.49}, {"member": "P=O", "note": "M and X stay bonded.", "r²SCAN+rVV10": -0.17, "r²SCAN": 0.11, "rev-vdW-DF2": -0.07, "PBE0-D3(BJ)": -0.18}, {"member": "P–O", "r²SCAN+rVV10": -0.19, "r²SCAN": 0.09, "rev-vdW-DF2": -0.1, "PBE0-D3(BJ)": -0.11}, {"member": "Si–O", "r²SCAN+rVV10": -0.3, "r²SCAN": -0.01, "rev-vdW-DF2": -0.14, "PBE0-D3(BJ)": -0.27}], "agreement": {"margin": 0.1, "all methods": {"on_each_member's_sign": {"agree": 1, "disagree": 1, "too_close_to_tell": 2}, "on_each_pair's_order": {"agree": 3, "disagree": 0, "too_close_to_tell": 3}}, "r²SCAN against r²SCAN+rVV10": {"on_each_member's_sign": {"agree": 1, "disagree": 1, "too_close_to_tell": 2}, "on_each_pair's_order": {"agree": 4, "disagree": 0, "too_close_to_tell": 2}, "mean_difference": 0.288, "mean_absolute_difference_as_percent_of_the_mean_size": 98.3, "mean_absolute_difference_in_changes_between_members_as_percent_of_their_mean_size": 6.2}, "rev-vdW-DF2 against r²SCAN+rVV10": {"on_each_member's_sign": {"agree": 2, "disagree": 0, "too_close_to_tell": 2}, "on_each_pair's_order": {"agree": 3, "disagree": 0, "too_close_to_tell": 3}, "mean_difference": 0.11, "mean_absolute_difference_as_percent_of_the_mean_size": 37.6, "mean_absolute_difference_in_changes_between_members_as_percent_of_their_mean_size": 19.5}, "PBE0-D3(BJ) against r²SCAN+rVV10": {"on_each_member's_sign": {"agree": 4, "disagree": 0}, "on_each_pair's_order": {"agree": 4, "disagree": 0, "too_close_to_tell": 2}, "mean_difference": 0.03, "mean_absolute_difference_as_percent_of_the_mean_size": 12.0, "mean_absolute_difference_in_changes_between_members_as_percent_of_their_mean_size": 24.8}}}, {"quantity": "a typical top over the free gas, in eV", "methods_and_checks": ["Plane-wave PAW DFT in VASP 6.6.1, at Γ, in periodic amorphous cells with no surface, which a learned potential quenched or annealed and DFT relaxed. The learned potential PET-MAD searched the bonds, and r²SCAN+rVV10 repeated a few. The other methods are single points at its structures. A molecule H–Y splits across a bond M–X, to give M–Y and X–H. It reacts, with no second one to help it, and energies have no zero-point term. A top is a path's highest saddle, and its barrier counts from the lowest minimum found before it, inside the film. A lowest value is among the few bonds that DFT repeated, and a typical one is a mean over about three near the potential's median. Energies over the free gas include the strain of making room in a cell of fixed volume, which a surface would spare, and which can outweigh the bonds' own energies in a dense film or for a large molecule. At a metal, Y usually ends among several cations, of which M is only one and needn't be the nearest, so a film's different bonds can give much the same products. In a silicate X may have no second Si, so that the reaction there cuts no bridge between two Si. These reactions missed our thin check against measurements: the lowest energies of reaction were about 1.1 eV (530%) too low, the measured ones lay between our lowest and typical ones, and one of three orders was wrong. In small molecules all four functionals put such tops about 0.2 eV (15%) under CCSD(T)'s, so their agreement doesn't bound the error. A typical value is also unsure by about 0.2 eV (11 to 27%), from the choice of bonds. In films with a metal, a harder search moved values by up to 0.4 eV (about half their size), and a large molecule's typical ones by far more."], "members": [{"member": "B–O", "note": "It's over 3 bonds. M and X stay bonded at 1 of them.", "r²SCAN+rVV10": 1.32, "r²SCAN": 1.62, "rev-vdW-DF2": 1.42, "PBE0-D3(BJ)": 1.46}, {"member": "P=O", "note": "It's over 2 bonds. Of the 3 typical bonds studied, the molecule splits at another bond first at 1. M and X stay bonded at 2 of them. A doubt at one of them: With the gas taken from the path's start, the film relaxes to a form 0.14 eV over its first, so energies over the bare film may be too high by as much, and the barrier off by as much.", "r²SCAN+rVV10": 0.85, "r²SCAN": 1.13, "rev-vdW-DF2": 0.9, "PBE0-D3(BJ)": 0.87}, {"member": "P–O", "note": "It's over 3 bonds. A doubt at one of them: The path's stretches weren't all joined by saddles' own descents, so it may have a further hump. A doubt at one of them: The path's stretches weren't all joined by saddles' own descents, so it may have a further hump.", "r²SCAN+rVV10": 1.87, "r²SCAN": 2.17, "rev-vdW-DF2": 1.81, "PBE0-D3(BJ)": 1.98}, {"member": "Si–O", "note": "It's over 3 bonds. M and X stay bonded at 1 of them.", "r²SCAN+rVV10": 1.53, "r²SCAN": 1.84, "rev-vdW-DF2": 1.59, "PBE0-D3(BJ)": 1.59}], "agreement": {"margin": 0.1, "all methods": {"on_each_member's_sign": {"agree": 4, "disagree": 0}, "on_each_pair's_order": {"agree": 6, "disagree": 0}}, "r²SCAN against r²SCAN+rVV10": {"on_each_member's_sign": {"agree": 4, "disagree": 0}, "on_each_pair's_order": {"agree": 6, "disagree": 0}, "mean_difference": 0.297, "mean_absolute_difference_as_percent_of_the_mean_size": 21.4, "mean_absolute_difference_in_changes_between_members_as_percent_of_their_mean_size": 2.8}, "rev-vdW-DF2 against r²SCAN+rVV10": {"on_each_member's_sign": {"agree": 4, "disagree": 0}, "on_each_pair's_order": {"agree": 6, "disagree": 0}, "mean_difference": 0.0375, "mean_absolute_difference_as_percent_of_the_mean_size": 4.8, "mean_absolute_difference_in_changes_between_members_as_percent_of_their_mean_size": 15.0}, "PBE0-D3(BJ) against r²SCAN+rVV10": {"on_each_member's_sign": {"agree": 4, "disagree": 0}, "on_each_pair's_order": {"agree": 6, "disagree": 0}, "mean_difference": 0.0825, "mean_absolute_difference_as_percent_of_the_mean_size": 5.9, "mean_absolute_difference_in_changes_between_members_as_percent_of_their_mean_size": 12.5}}}, {"quantity": "a typical barrier, in eV", "methods_and_checks": ["Plane-wave PAW DFT in VASP 6.6.1, at Γ, in periodic amorphous cells with no surface, which a learned potential quenched or annealed and DFT relaxed. The learned potential PET-MAD searched the bonds, and r²SCAN+rVV10 repeated a few. The other methods are single points at its structures. A molecule H–Y splits across a bond M–X, to give M–Y and X–H. It reacts, with no second one to help it, and energies have no zero-point term. A top is a path's highest saddle, and its barrier counts from the lowest minimum found before it, inside the film. A lowest value is among the few bonds that DFT repeated, and a typical one is a mean over about three near the potential's median. Energies over the free gas include the strain of making room in a cell of fixed volume, which a surface would spare, and which can outweigh the bonds' own energies in a dense film or for a large molecule. At a metal, Y usually ends among several cations, of which M is only one and needn't be the nearest, so a film's different bonds can give much the same products. In a silicate X may have no second Si, so that the reaction there cuts no bridge between two Si. These reactions missed our thin check against measurements: the lowest energies of reaction were about 1.1 eV (530%) too low, the measured ones lay between our lowest and typical ones, and one of three orders was wrong. In small molecules all four functionals put such tops about 0.2 eV (15%) under CCSD(T)'s, so their agreement doesn't bound the error. A typical value is also unsure by about 0.2 eV (11 to 27%), from the choice of bonds. In films with a metal, a harder search moved values by up to 0.4 eV (about half their size), and a large molecule's typical ones by far more."], "members": [{"member": "B–O", "note": "It's over 3 bonds. M and X stay bonded at 1 of them.", "r²SCAN+rVV10": 1.51, "r²SCAN": 1.53, "rev-vdW-DF2": 1.51, "PBE0-D3(BJ)": 1.59}, {"member": "P=O", "note": "It's over 2 bonds. Of the 3 typical bonds studied, the molecule splits at another bond first at 1. M and X stay bonded at 2 of them. A doubt at one of them: With the gas taken from the path's start, the film relaxes to a form 0.14 eV over its first, so energies over the bare film may be too high by as much, and the barrier off by as much.", "r²SCAN+rVV10": 1.36, "r²SCAN": 1.39, "rev-vdW-DF2": 1.35, "PBE0-D3(BJ)": 1.35}, {"member": "P–O", "note": "It's over 3 bonds. A doubt at one of them: The path's stretches weren't all joined by saddles' own descents, so it may have a further hump. A doubt at one of them: The path's stretches weren't all joined by saddles' own descents, so it may have a further hump.", "r²SCAN+rVV10": 2.1, "r²SCAN": 2.12, "rev-vdW-DF2": 1.95, "PBE0-D3(BJ)": 2.17}, {"member": "Si–O", "note": "It's over 3 bonds. M and X stay bonded at 1 of them.", "r²SCAN+rVV10": 1.96, "r²SCAN": 1.98, "rev-vdW-DF2": 1.91, "PBE0-D3(BJ)": 1.97}], "agreement": {"margin": 0.1, "all methods": {"on_each_member's_sign": {"agree": 4, "disagree": 0}, "on_each_pair's_order": {"agree": 5, "disagree": 0, "too_close_to_tell": 1}}, "r²SCAN against r²SCAN+rVV10": {"on_each_member's_sign": {"agree": 4, "disagree": 0}, "on_each_pair's_order": {"agree": 6, "disagree": 0}, "mean_difference": 0.0225, "mean_absolute_difference_as_percent_of_the_mean_size": 1.3, "mean_absolute_difference_in_changes_between_members_as_percent_of_their_mean_size": 1.1}, "rev-vdW-DF2 against r²SCAN+rVV10": {"on_each_member's_sign": {"agree": 4, "disagree": 0}, "on_each_pair's_order": {"agree": 5, "disagree": 0, "too_close_to_tell": 1}, "mean_difference": -0.0525, "mean_absolute_difference_as_percent_of_the_mean_size": 3.0, "mean_absolute_difference_in_changes_between_members_as_percent_of_their_mean_size": 18.4}, "PBE0-D3(BJ) against r²SCAN+rVV10": {"on_each_member's_sign": {"agree": 4, "disagree": 0}, "on_each_pair's_order": {"agree": 6, "disagree": 0}, "mean_difference": 0.0375, "mean_absolute_difference_as_percent_of_the_mean_size": 2.5, "mean_absolute_difference_in_changes_between_members_as_percent_of_their_mean_size": 12.4}}}, {"quantity": "a typical energy of reaction, in eV", "methods_and_checks": ["Plane-wave PAW DFT in VASP 6.6.1, at Γ, in periodic amorphous cells with no surface, which a learned potential quenched or annealed and DFT relaxed. The learned potential PET-MAD searched the bonds, and r²SCAN+rVV10 repeated a few. The other methods are single points at its structures. A molecule H–Y splits across a bond M–X, to give M–Y and X–H. It reacts, with no second one to help it, and energies have no zero-point term. A top is a path's highest saddle, and its barrier counts from the lowest minimum found before it, inside the film. A lowest value is among the few bonds that DFT repeated, and a typical one is a mean over about three near the potential's median. Energies over the free gas include the strain of making room in a cell of fixed volume, which a surface would spare, and which can outweigh the bonds' own energies in a dense film or for a large molecule. At a metal, Y usually ends among several cations, of which M is only one and needn't be the nearest, so a film's different bonds can give much the same products. In a silicate X may have no second Si, so that the reaction there cuts no bridge between two Si. These reactions missed our thin check against measurements: the lowest energies of reaction were about 1.1 eV (530%) too low, the measured ones lay between our lowest and typical ones, and one of three orders was wrong. In small molecules all four functionals put such tops about 0.2 eV (15%) under CCSD(T)'s, so their agreement doesn't bound the error. A typical value is also unsure by about 0.2 eV (11 to 27%), from the choice of bonds. In films with a metal, a harder search moved values by up to 0.4 eV (about half their size), and a large molecule's typical ones by far more."], "members": [{"member": "B–O", "note": "It's over 3 bonds. M and X stay bonded at 1 of them.", "r²SCAN+rVV10": 0.44, "r²SCAN": 0.73, "rev-vdW-DF2": 0.54, "PBE0-D3(BJ)": 0.5}, {"member": "P=O", "note": "It's over 3 bonds. M and X stay bonded at 3 of them. A doubt at one of them: With the gas taken from the path's start, the film relaxes to a form 0.14 eV over its first, so energies over the bare film may be too high by as much, and the barrier off by as much.", "r²SCAN+rVV10": 0.73, "r²SCAN": 1.03, "rev-vdW-DF2": 0.77, "PBE0-D3(BJ)": 0.78}, {"member": "P–O", "note": "It's over 3 bonds.", "r²SCAN+rVV10": 0.37, "r²SCAN": 0.68, "rev-vdW-DF2": 0.41, "PBE0-D3(BJ)": 0.47}, {"member": "Si–O", "note": "It's over 3 bonds. M and X stay bonded at 1 of them.", "r²SCAN+rVV10": 1.09, "r²SCAN": 1.41, "rev-vdW-DF2": 1.14, "PBE0-D3(BJ)": 1.15}], "agreement": {"margin": 0.1, "all methods": {"on_each_member's_sign": {"agree": 4, "disagree": 0}, "on_each_pair's_order": {"agree": 5, "disagree": 0, "too_close_to_tell": 1}}, "r²SCAN against r²SCAN+rVV10": {"on_each_member's_sign": {"agree": 4, "disagree": 0}, "on_each_pair's_order": {"agree": 5, "disagree": 0, "too_close_to_tell": 1}, "mean_difference": 0.305, "mean_absolute_difference_as_percent_of_the_mean_size": 46.4, "mean_absolute_difference_in_changes_between_members_as_percent_of_their_mean_size": 4.1}, "rev-vdW-DF2 against r²SCAN+rVV10": {"on_each_member's_sign": {"agree": 4, "disagree": 0}, "on_each_pair's_order": {"agree": 5, "disagree": 0, "too_close_to_tell": 1}, "mean_difference": 0.0575, "mean_absolute_difference_as_percent_of_the_mean_size": 8.7, "mean_absolute_difference_in_changes_between_members_as_percent_of_their_mean_size": 7.8}, "PBE0-D3(BJ) against r²SCAN+rVV10": {"on_each_member's_sign": {"agree": 4, "disagree": 0}, "on_each_pair's_order": {"agree": 5, "disagree": 0, "too_close_to_tell": 1}, "mean_difference": 0.0675, "mean_absolute_difference_as_percent_of_the_mean_size": 10.3, "mean_absolute_difference_in_changes_between_members_as_percent_of_their_mean_size": 6.1}}}]}